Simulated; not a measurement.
{"formula": "BaSn2Sb2", "space_group": "R-3m", "property": "Mössbauer parameters", "of": {"nucleus": "121Sb"}, "method": {"name": "r²SCAN+rVV10", "program": "dft", "known_error": "These runs use's own PAW data, which differ from the ground state's."}, "notes": ["The parameters are for atoms at rest. Velocities are for the γ ray of 37.13 keV. The coupling is eQVzz, for the ground level's tabulated quadrupole moment Q of −543 mb (Stone, IAEA, INDC(NDS)-0833, 2021).", "Spin–orbit coupling is left out, which can move the gradients at and beside Sn and Sb. In our tests it moved some heavy elements' by next to nothing, and Bi's in Bi₂Se₃ by over half.", "The remaining notes are on the crystal's structure and ground state.", "The ground state's two gaps alone don't show whether spin–orbit coupling has inverted the bands."], "caution": "The crystal's structure or ground state is in some doubt; see the notes after the results.", "values": {"sites": {"Sb": {"isomer_shift_mm_per_s": 0.19, "quadrupole_coupling_mm_per_s": 3.66, "Vzz_1e21_V_per_m2": -8.35, "asymmetry": 0, "Vzz_axis": "along c"}}}, "structure": {"cell": {"a": 4.494, "c": 33.429}, "sites": [["Ba", "3a", 0, 0, 0], ["Sn", "6c", 0, 0, 0.4454], ["Sb", "6c", 0, 0, 0.2646]], "relaxed_in": "r²SCAN+rVV10", "starting_structure": "a calculated one from the Alexandria database"}, "ground_state": {"method": "r²SCAN+rVV10", "program": "dft", "energy_above_hull_meV_per_atom": 106, "magnetic_order": "none"}, "notes_on_the_results": {"notes": ["By Löwdin's projections in the DFT code, Sb's valence shell holds 1.55 s and 3.59 p electrons, of which the p orbital along the axis of Vzz holds 1.26 electrons, and the two across it 1.17 each on average. These counts move charge from anions to cations, so they compare only between sites with like neighbours, and to about 0.03 electron. In our tests an imbalance of under 0.2 electron followed the gradient poorly. In a few test crystals an s electron was worth about −19 mm/s of shift, and a p electron +1.", "The isomer shift is against InSb, from the density at the nucleus by a straight line that is fitted to the measured shifts of 16 sites. How well it ranks similar crystals hasn't been tested.", "The remaining notes are on the crystal's structure and ground state.", "Another structure of this formula, one from Alexandria in space group R-3m too but 13% smaller in volume, lies 105 meV per atom below the crystal.", "The ground state's bands, in r²SCAN+rVV10, touch or overlap only slightly, and that functional can close a real gap."]}, "run_times": {"this_property": ["r²SCAN+rVV10 single point with electric field gradients (5 atoms, 2,700 k-points): 56 s on 4 vCPUs (Intel Xeon).", "r²SCAN+rVV10 single point with electric field gradients on a coarser k-mesh as a check (5 atoms, 1,058 k-points): 18 s on 4 vCPUs (Intel Xeon).", "r²SCAN+rVV10 single point (5 atoms, 242 k-points): 16 s on 4 vCPUs (AMD EPYC).", "Together these used 6.0 vCPU-minutes."]}}